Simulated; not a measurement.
{"formula": "Nb2Pt", "space_group": "P4_2/mnm", "property": "core-level shift in X-ray photoemission", "of": {"line": "Pt 4f", "reference": "platinum, in space group 225"}, "method": {"name": "r²SCAN without spin–orbit coupling, with a core electron lifted to the Fermi level on one atom in a supercell of 60 atoms, and the valence electrons relaxed (ΔSCF). Our own script subtracts the reference crystal's result", "program": "VASP 6.6.1", "known_error": "In our tests on 43 lines of metals it missed the measured shifts by 0.3 eV on average, and Pd's and Pt's in intermetallics were about 0.6 too high."}, "notes": ["The sites of Pt are numbered as the structure lists them, and a value without a site is the mean over its atoms.", "A positive shift is a higher binding energy than the reference's. The initial-state part is from the level's depth in the ground state, and the screening part is positive where the hole is screened less well than in the reference. Satellites, vibrations and surfaces are left out.", "The level's depth is from the crystal's own cell, and the screening part from two runs of the supercell with the same settings, with the hole and without. There the hole's atom is a species of its own, and the others may have softer PAW files.", "The reference was calculated at its measured structure."], "values": {"binding_energy_from_the_fermi_level_eV": 72.22, "binding_energy_shift_eV": 1.15, "initial_state_part_eV": 0.8, "screening_part_eV": 0.35, "binding_energy_from_the_fermi_level_by_site_eV": {"Pt1": 72.06, "Pt2": 72.26}, "binding_energy_shift_by_site_eV": {"Pt1": 0.99, "Pt2": 1.19}, "initial_state_part_by_site_eV": {"Pt1": 0.7, "Pt2": 0.82}, "screening_part_by_site_eV": {"Pt1": 0.29, "Pt2": 0.37}, "counted_from": "the Fermi level", "reference_counted_from": "the Fermi level"}, "structure": {"cell": {"a": 9.956, "c": 5.143}, "sites": [["Nb", "4f", 0.392, 0.392, 0], ["Nb", "8i", 0.1252, 0.4619, 0], ["Nb", "8j", 0.1781, 0.1781, 0.2534], ["Pt", "2a", 0, 0, 0], ["Pt", "8i", 0.0675, 0.7354, 0]], "relaxed_in": "r²SCAN", "starting_structure": "a calculated one from the Materials Project"}, "ground_state": {"method": "r²SCAN", "program": "our DFT code", "energy_above_hull_meV_per_atom": 4, "magnetic_order": "none"}, "run_times": {"this_property": ["VASP, r²SCAN ground state with its core levels, 2 runs: 17 s (1 atom, 24×24×24 k-mesh) and 11 min (30 atoms, 180 k-points) on 16 vCPUs (AMD EPYC).", "VASP, r²SCAN ΔSCF core-level binding energy from a ground state and a core-hole run, 3 runs: from 4.8 min (27 atoms, 4×4×4 k-mesh) to 28 min (60 atoms, 3×3×3 k-mesh) on 16 vCPUs, summing to 55 min.", "Together these used 18 vCPU-hours.", "Its runs, timed or not, include those on its reference."]}}